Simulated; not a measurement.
{"formula": "NaBa3IrO6", "space_group": "R-3c", "property": "altermagnetism and spin splitting", "method": {"name": "r²SCAN", "program": "dft", "known_error": "Its classing of a given order agreed with a second analysis for all 137 antiferromagnets in our tests, so it is as sure as the calculated order and structure."}, "notes": ["These values belong to the calculated collinear order, which may well not be the real one, and another order would have others.", "In the calculated order, spins are opposed in half of the Ir–Ir pairs at 5.95 Å and in half at 6.18 Å. The real crystal's pattern can be another.", "The values leave out spin–orbit coupling.", "The remaining notes are on the crystal's structure and ground state.", "The magnetic orders were compared without spin–orbit coupling, which is strong on Ir, and can change which is lowest.", "r²SCAN can choose the wrong magnetic order, or give one to a crystal that really has none."], "caution": "The crystal's structure or ground state is in some doubt; see the notes after the results.", "structure": {"cell": {"a": 10.143, "c": 11.9}, "sites": [["Na", "6a", 0, 0, 0.25], ["Ba", "18e", 0.3562, 0, 0.25], ["Ir", "6b", 0, 0, 0], ["O", "36f", 0.0169, 0.167, 0.4008]], "relaxed_in": "r²SCAN", "starting_structure": "a measured one from the Crystallography Open Database"}, "values": {"is_altermagnet": false, "largest_spin_moment_within_a_sphere_μB": 0.82}, "ground_state": {"method": "r²SCAN", "program": "dft", "energy_above_hull_meV_per_atom": 0, "magnetic_order": "antiferromagnetic"}, "notes_on_the_results": {"notes": ["It isn't an altermagnet, since a translation takes one spin's atoms to the other's, which makes the two spins' bands the same at every k-point. None of the orders that were searched is one.", "The remaining notes are on the crystal's structure and ground state.", "In its magnetic order, a distortion strains the crystal by up to 0.8% and shifts atoms by up to 0.05 Å, which is averaged out in the structure that is given.", "The ground state's band edges weren't searched for again with spin–orbit coupling, so its gap with that may be too wide.", "Without a U, the gap in r²SCAN of a compound with moments on an open d shell can be several times too narrow.", "By the formula's charges, its Ir has four 5d electrons, and in an octahedron spin–orbit coupling usually leaves such an ion with no moment (J = 0). So the real crystal may well have no moments on Ir, and no order of them. In our tests K₂OsBr₆ and Ba₂YIrO₆ kept their moments even with the coupling, though both are really non-magnetic (Warzanowski et al., doi:10.1103/PhysRevB.108.125120, 2023; and Hammerath et al., arXiv:1707.06027, 2017)."]}}